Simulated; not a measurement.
{"formula": "Pd3AuB", "space_group": "Amm2", "property": "Mössbauer parameters", "of": {"nucleus": "197Au"}, "method": {"name": "r²SCAN", "program": "dft", "known_error": "Those of linear gold(I) were 11 to 38% too small, and those of square-planar gold(III) up to 1.9 mm/s off, most of all where the measured one is near zero."}, "notes": ["Spin–orbit coupling is left out, which can move the gradients at and beside Au. In our tests it moved some heavy elements' by next to nothing, and Bi's in Bi₂Se₃ by over half."], "values": {"sites": {"Au": {"isomer_shift_mm_per_s": null, "quadrupole_splitting_mm_per_s": 0.59, "Vzz_1e21_V_per_m2": 5.28, "asymmetry": 0.6, "Vzz_axis": "along a"}}}, "structure": {"cell": {"a": 3.104, "b": 5.723, "c": 7.983}, "sites": [["Pd", "2a", 0, 0, 0], ["Pd", "4e", 0.5, 0.2527, 0.2362], ["Au", "2a", 0, 0, 0.471], ["B", "2a", 0, 0, 0.748]], "relaxed_in": "r²SCAN", "starting_structure": "a calculated one from the Alexandria database"}, "ground_state": {"method": "r²SCAN", "program": "dft", "energy_above_hull_meV_per_atom": 59, "magnetic_order": "none"}, "notes_on_the_results": {"notes": ["The parameters are for atoms at rest. Velocities are for the γ ray of 77.3 keV. The splitting has the sign of eQVzz, for the ground level's tabulated quadrupole moment Q of +547 mb (Stone, IAEA, INDC(NDS)-0833, 2021).", "At Au the isomer shift comes out as +0.40 mm/s.", "By Löwdin's projections in the DFT code, Au's d orbitals hold 9.66 electrons, and dxy + dx²−y² − (dxz + dyz)/2 − dz² is −0.08, with z along the axis of Vzz. These counts move charge from anions to cations, so they compare only between sites with like neighbours, and to about 0.03 electron. A positive imbalance makes Vzz more positive, but uneven p orbitals, which aren't counted, often outweigh it.", "The isomer shift is against a source in Pt, from the density at the nucleus by a straight line that is fitted to the measured shifts of 12 sites. It misses those by nearly a fifth of their range, so the shift isn't given as a value."]}, "run_times": {"this_property": ["r²SCAN single point with electric field gradients (5 atoms, 5,488 k-points): 3.0 min on 4 vCPUs (Intel Xeon).", "r²SCAN single point with electric field gradients on a coarser k-mesh as a check (5 atoms, 2,420 k-points): 51 s on 4 vCPUs (Intel Xeon).", "r²SCAN single point (5 atoms, 1,300 k-points): 31 s on 4 vCPUs (Intel Xeon).", "Together these used 18 vCPU-minutes."]}}